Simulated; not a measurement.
{"formula": "Sr5Sn2As6", "space_group": "Pbam", "property": "barrier to an ion's migration", "of": {"ion": "Sr", "charge": 2, "mechanism": "vacancy", "path": "the easiest that leads in all three directions"}, "method": {"name": "r²SCAN+rVV10 in a supercell, on paths from nudged elastic bands in the learned potential PET-MAD", "program": "The DFT code, with UPET 0.3.1 and ASE 3.30 for the paths", "known_error": "For doubly charged ions in crystals without moments we have compared only four barriers with measurements, which plain r²SCAN missed by 0.1 to 0.3 eV, three of them too low."}, "notes": ["The barrier is the least energy, above the lowest form of one isolated vacancy, at which the hops that were found join into one network in three directions. The energy to make the vacancy, its binding to other defects, and zero-point motion are left out.", "The supercell has 78 atoms and repeats every 12.5 Å, with the crystal's lattice held. The vacancy is made by removing Sr²⁺, against a uniform background charge, so no polaron goes with it.", "The potential's own figures, the neighbours at the saddle and the size corrections come from structures that the learned potential PET-MAD relaxed and DFT didn't. The potential was trained on r²SCAN, and has no notion of charge.", "Each energy has its own size correction, for the strain between the defect and its periodic copies, which the potential finds in a cell of 312 atoms. By a sum over point charges, the charge's interaction with its copies makes the barrier too high by about 0.4 eV divided by the static permittivity, which wasn't calculated.", "An element's sites are numbered in the order in which the structure lists them.", "The search follows a limited number of forms and hops, and can miss a lower path.", "Fixed settings of the search for hops, unless a run says otherwise: BFGS relaxes the defect's forms to 0.015 eV/Å or for 150 steps, whichever comes first. Each hop is first relaxed halfway along, in up to 5 of the roomiest ways past the atoms in between. Only hops that may bear on a barrier, and a few more, get a band, by one of those ways. Another way gets one only if its middle lies below that band's top, so a lower way can be missed. A band starts with 5 to 9 images between its ends, and has springs of 1 eV/Å² and the improved tangent. FIRE moves it to 0.3 eV/Å or for 25 steps, and then, with its top image climbing and looser limits for the others, to 0.04 eV/Å or for 80 steps. A band that passes a resting place is split there. A top image that hasn't settled is then moved on its own, by BFGS. A hop is given up if its ends relax to other places, if over 0.12 eV/Å is left on its top image, or if an atom jumps over 2.2 Å between images. In a larger cell BFGS relaxes each form and saddle to 0.01 eV/Å or for 110 steps, with a saddle kept from moving along its unstable mode, or along its band if none is found. It counts as lost there if its fastest atom's distance to one of its 4 nearest neighbours changes by over 0.3 Å. Any band still running 120 minutes into the search is stopped, and so is any relaxation at 180 minutes.", "Fixed settings of the denser bands in PET-MAD: up to 12 hops that still have no saddle, and may decide the easiest path or the barrier that was asked for, get such bands from two starts, and keep the lower. Those have 7 to 35 images between their ends, whatever number the run has set, and springs of 5 eV/Å². FIRE moves them whole for up to 250 steps, and only then do their top images climb, by BFGS. They are given up 220 minutes into the search, and in this potential the search's other two limits on time are 180 minutes longer than usual.", "Fixed settings of DFT's correction of a hop: it takes up to 10 quasi-Newton steps, which start from the potential's force constants and move no atom over 0.2 Å. They end once the next is predicted to change the energy by under 0.02 eV, or 0.06 after the last that is allowed, and that change is added. A saddle whose first forces reach 0.15 eV/Å (rms) is also tested by a step off it, if any step is left.", "The values leave out spin–orbit coupling."], "caution": "The crystal's structure or ground state is in some doubt; see the notes after the results.", "values": {"barrier_in_all_three_directions_eV": 1.45, "hops_calculated_in_DFT": [{"between": "Sr2 and Sr3", "length_Å": 3.96, "direction": "in the ab plane", "saddle_above_the_lowest_form_eV": 1.15}, {"between": "Sr2 and Sr3", "length_Å": 4.12, "direction": "in the ab plane", "saddle_above_the_lowest_form_eV": 1.45}], "energy_above_the_lowest_form_eV": {"Sr1": 0.0, "Sr2": 0.04, "Sr3": 0.06}, "neighbours_of_the_moving_ion": {"at_the_limiting_saddle": "3 As at 2.84 to 2.88 Å and 2 Sr at 3.89 to 4.46 Å", "nearest_other_atom_there": "Sn at 4.36 Å", "nearest_As_there_had_they_not_moved": "2.36 to 2.59 Å", "nearest_As_when_it_is_on_its_lattice_site": "7 at 3.28 to 3.37 Å"}, "size_correction_in_the_barrier_eV": -0.02, "by_the_learned_potential_alone": {"barrier_in_all_three_directions_eV": 1.47, "energies_along_the_limiting_hop_without_size_correction_eV": [0.03, 0.24, 0.7, 1.22, 1.5, 1.34, 0.87, 0.38, 0.18], "limiting_hop_bows_by_Å": 0.2}}, "structure": {"cell": {"a": 12.466, "b": 14.123, "c": 4.248}, "sites": [["Sr", "2a", 0, 0, 0], ["Sr", "4g", 0.1213, 0.2417, 0], ["Sr", "4g", 0.1293, 0.5681, 0], ["Sn", "4h", 0.2143, 0.8955, 0.5], ["As", "4g", 0.1315, 0.8039, 0], ["As", "4h", 0.0768, 0.397, 0.5], ["As", "4h", 0.1702, 0.0774, 0.5]], "relaxed_in": "r²SCAN+rVV10", "starting_structure": "a measured one from the Crystallography Open Database"}, "ground_state": {"method": "r²SCAN+rVV10", "program": "dft", "energy_above_hull_meV_per_atom": 0, "magnetic_order": "none"}, "notes_on_the_results": {"notes": ["As the potential relaxes it, without DFT, the vacancy is lowest at Sr1. It is 0.06 eV higher at Sr2 and 0.13 eV higher at Sr3.", "For the limiting saddle and 1 of the other forms, DFT's energy is that of a structure which the potential relaxed and DFT didn't, since DFT's forces on it were already small. The path also needs 2 other kinds of hop, with lower saddles, which this calculation left to the potential.", "On the potential's vacancy and saddle, r²SCAN+rVV10 found forces of 0.04 eV/Å (rms). Relaxing the vacancy in r²SCAN+rVV10 moved atoms by up to 0.04 Å. That took 1 step for the vacancy.", "Of 14 candidate hops, the potential has a finished band for 8. The search dropped 1 of the 14 beforehand, for lying over about 5 eV halfway or for sliding to another resting place. With no correction for the cell's size, it has the limiting hop's top at 1.50 eV. The lowest hops that this calculation left to the potential are one from Sr3 to Sr3, of 4.25 Å along c, with its top at 0.76 eV; one from Sr3 to Sr3, of 3.75 Å along ⟨210⟩, at 0.81 eV; one from Sr1 to Sr2, of 3.73 Å along ⟨120⟩, at 0.97 eV. Those with no finished band include one from Sr2 to Sr3, of 5.92 Å, whose roughly relaxed middle lies at 3.11 eV.", "The easiest path, which crosses the crystal along c, takes 0.60 eV, by a calculation that rests partly on structures which only the potential relaxed.", "In the supercell the potential has 0.76 eV for the saddle that limits its own easiest path, and on the same structures, with no atom moved, a second potential, PET-OMat, has 0.73 eV.", "The remaining notes are on the crystal's structure and ground state.", "In r²SCAN+rVV10, a gap as narrow as this crystal's is often half the real one, or less."]}, "run_times": {"this_property": ["The learned potential PET-MAD, relaxations and nudged elastic bands for a vacancy's hops, then single points of the smaller cell in PET-OMat (77 atoms, at least 8 paths, minima and saddles relaxed again with 311 atoms): 15 min on 16 vCPUs (AMD EPYC).", "The learned potential PET-MAD, finite-difference Hessian to precondition DFT's steps, 5 runs (77 atoms): 49 to 76 s each on 4 vCPUs, summing to 5.4 min.", "r²SCAN+rVV10 single point, 8 runs (77 atoms, 2 k-points, charged cell): 16 to 23 s each on 16 vCPUs (AMD EPYC), summing to 2.5 min.", "Together these used 5.0 vCPU-hours."]}}